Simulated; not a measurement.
{"formula": "CuSeO3", "space_group": "P2_1/c", "property": "band gap and magnetic moments under pressure", "method": {"name": "r²SCAN, from cells of slightly less and more volume with the shape and atoms relaxed, at 0 K", "program": "dft", "known_error": "In our tests of r²SCAN on nine mostly stiff crystals without moments, the gap's dE/d ln V was on average 1.0 eV from the measured one and its dE/dP 7 meV per GPa, though a soft crystal's error per GPa can be many times that, and those tests say nothing of a magnet's slopes."}, "notes": ["The remaining notes are on the crystal's structure and ground state.", "r²SCAN can choose the wrong magnetic order, or give one to a crystal that really has none."], "caution": "Some of these results are doubtful; see the notes after them.", "structure": {"cell": {"a": 7.726, "b": 8.307, "c": 10.634, "beta": 127.54}, "sites": [["Cu", "4e", 0.0564, 0.2041, 0.0279], ["Cu", "4e", 0.2963, 0.0983, 0.8847], ["Se", "4e", 0.1475, 0.0335, 0.3294], ["Se", "4e", 0.4053, 0.6367, 0.2095], ["O", "4e", 0.0279, 0.5689, 0.3696], ["O", "4e", 0.0384, 0.0604, 0.6594], ["O", "4e", 0.1619, 0.221, 0.4104], ["O", "4e", 0.2499, 0.6981, 0.6604], ["O", "4e", 0.3532, 0.2209, 0.2293], ["O", "4e", 0.4586, 0.5829, 0.3888]], "relaxed_in": "r²SCAN", "starting_structure": "a measured one from the Crystallography Open Database"}, "values": {"gap_slope_with_pressure_meV_per_GPa": null, "gap_slope_with_log_volume_eV": null, "least_direct_gap_slope_with_log_volume_eV": null, "log_moment_slope_with_log_volume": 0.02, "hydrostatic_bulk_modulus_GPa": 44.3}, "ground_state": {"method": "r²SCAN", "program": "dft", "energy_above_hull_meV_per_atom": 0, "band_gap_eV": 1.32, "magnetic_order": "antiferromagnetic"}, "notes_on_the_results": {"notes": ["With 2% less and more volume (steps of 0.02 in ln V), and the shape and atoms relaxed, in the same magnetic order, the pressure changes by +0.98 and −0.79 GPa, which is a bulk modulus of 44.3 GPa. Each 1% of volume changes a by 0.31%, b by 0.49% and c by 0.34%, and the angles too.", "The r²SCAN gap changes by −32 meV when squeezed and by +22 meV when stretched. Those make no single slope. The squeezed side alone gives a dE/d ln V of 1.60 eV and the stretched side 1.10, and neither counts as a result.", "The least direct gap changes by −36 meV when squeezed and by +22 meV when stretched. Those make no single slope. The squeezed side alone gives a dE/d ln V of 1.82 eV and the stretched side 1.09, and neither counts as a result.", "The integral of the spin density's size, which is 0.20 μB per atom, changes by −0.05% when squeezed and by +0.05% when stretched, so d ln m/d ln V is 0.02.", "The remaining notes are on the crystal's structure and ground state.", "Without a U, the gap in r²SCAN of a compound with moments on an open d shell can be several times too narrow."]}, "run_times": {"this_property": ["r²SCAN relaxation in a fixed cell, 9 runs (80 atoms, 48 k-points, spin-polarised): from 75 s (2 steps) to 2.8 min (7 steps) on 16 vCPUs (AMD EPYC), summing to 19 min.", "r²SCAN single point with band energies, 3 runs (80 atoms, 48 k-points, spin-polarised): from 1.9 min to 3.8 min (both of those: bands at 36 k-points) on 16 vCPUs, summing to 7.7 min.", "Together these used 7.0 vCPU-hours."]}}